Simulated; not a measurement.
{"formula": "Ag2BrF2", "space_group": "Immm", "property": "electric field gradients and quadrupole couplings", "method": {"name": "r²SCAN", "program": "dft", "known_error": "In our tests on 74 crystals, 83 quadrupole couplings of various elements lay typically 10% from the measured ones, and within 25% four times in five, though small ones can be far off."}, "notes": ["The gradients are for atoms at rest. Vzz is the tensor's principal value of largest size. A coupling is the size of eQVzz/h, for the isotope's tabulated quadrupole moment Q (Stone, IAEA, INDC(NDS)-0833, 2021)."], "caution": "Some of these results are doubtful; see the notes after them.", "values": {"sites": {"Ag": {"Vzz_1e21_V_per_m2": -8.84, "asymmetry": 0.5}, "Br": {"Vzz_1e21_V_per_m2": -43.1, "asymmetry": 0.17, "Vzz_axis": "along b", "isotope": "79Br", "quadrupole_coupling_size_MHz": 321, "highest_NQR_line_MHz": 161}, "F": {"Vzz_1e21_V_per_m2": 3.01, "asymmetry": 0.29}}}, "structure": {"cell": {"a": 3.627, "b": 4.589, "c": 12.018}, "sites": [["Ag", "4i", 0, 0, 0.1599], ["Br", "2b", 0, 0.5, 0.5], ["F", "4j", 0.5, 0, 0.2735]], "relaxed_in": "r²SCAN", "starting_structure": "a guess, made by putting other elements into another crystal's structure, and relaxing or resizing it with learned potentials"}, "ground_state": {"method": "r²SCAN", "program": "dft", "energy_above_hull_meV_per_atom": 4, "magnetic_order": "none"}, "notes_on_the_results": {"notes": ["By Löwdin's projections, Br's p orbital along the axis of Vzz holds 1.99 electrons, and the two across it 1.67 each on average. These counts move charge from anions to cations, so they compare only between sites with like neighbours, and to about 0.03 electron. In our tests such counts followed large changes of a gradient, but not always those of about 10%.", "At Ag and F, a coarser mesh of k-points may change the gradient by up to a quarter, or by 0.04 × 10²¹ V/m² where it is small.", "The remaining notes are on the crystal's structure and ground state.", "Learned potentials relaxed some other structures of this formula and put them higher, and DFT didn't calculate them, so one may still be lower.", "By the formula's charges, there are holes on its Ag or its anions, which r²SCAN may spread too far. So the real crystal may have moments or a gap, as most other salts with such holes do in our calculations."]}, "run_times": {"this_property": ["r²SCAN single point with electric field gradients (5 atoms, 4,500 k-points): 9 s on 16 vCPUs (AMD EPYC).", "r²SCAN single point with electric field gradients (5 atoms, 1,920 k-points): 14 s on 4 vCPUs (AMD EPYC).", "r²SCAN single point (5 atoms, 972 k-points): 9 s on 4 vCPUs (AMD EPYC).", "Together these used 3.9 vCPU-minutes."]}}